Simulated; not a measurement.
{"material": "amorphous As₃₈Ge₂₉Se₃₃", "family": "infrared chalcogenide glasses", "design": {"base": "As", "second": "Ge", "second_percent": 29, "third": "Se", "third_percent": 33, "fourth": null, "fourth_percent": 0}, "nominal_atomic_percent": {"As": 38.0, "Ge": 29.0, "Se": 33.0}, "method": "One cell of this glass, which learned potentials quenched from the melt and DFT then relaxed. One cell's values scatter about the glass's. The melts were cooled under a load, which was chosen to bring six trial glasses near their measured densities. So fast a quench leaves more disorder than a real glass has, and the composition may really crystallise or unmix. VASP then calculated the cells in r²SCAN+rVV10 at one k-point, without spin. A cell counts as relaxed if no force is over 0.15 eV/Å. A learned potential proposes how the ions follow a strain or a field, and directions in which it slides are pinned. That can leave one cell's modulus a fifth too high. The moduli are Voigt's averages, an upper bound. Neighbours are counted within 0.4 Å of the sum of their covalent radii but not across four-membered rings, and their means are over the atoms. The mean bond length averages each kind of bond's median. The formation energy is from the elements' crystals and molecules, whose runs had their own cutoff and k-meshes, with no correction. The electrons' responses are plain r²SCAN's. The spectrum is of independent electrons on a finer mesh, with the empty bands raised by HSE06's shift. Tauc's line is fitted where α is 100,000 to 400,000 per cm. The index is at 1550 nm, from that spectrum alone. The index leaves out the defects' absorption, below the Tauc gap or under 0.25 eV in r²SCAN. A nearly gapless cell's index can be a fifth from the others'.", "check_against_measurements": {"summary": "Against measurements on chalcogenide films and glasses, this method's mean error, and its root-mean-square error in a change, were: density 3% low and 4% (32 cases, and 1 with no value); Young's modulus 14% low and 20% (32 cases); index 7% high and 11% (18 cases); dielectric constant κ 4% high and 24% (8 cases, and 2 with no value); Tauc gap 22% low and 29% (27 cases). Over amorphous materials of all sorts, they were 1% high and 2% for 50 bond lengths, and 1% high and 13% for 53 coordination numbers. Between like materials the Tauc gap did no better than predicting no change. There were too few cases to judge dielectric constant κ. No formation energy or thermal conductivity was compared.", "properties": {"density": {"bar": "met", "least_change_taken_as_resolved": "10%"}, "Young's modulus": {"bar": "missed, with an error in a change of 20%, against a bar of 13% and 44% for predicting no change", "least_change_taken_as_resolved": "22%"}, "refractive index": {"bar": "missed, with an error in a change of 11%, against a bar of 3.5% and 22% for predicting no change", "least_change_taken_as_resolved": "13%"}, "mean bond length": {"bar": "missed, with an error in a change of 2.7% among films, against a bar of 2% and 22% for predicting no change", "least_change_taken_as_resolved": "4%"}, "mean coordination number": {"bar": "missed, with an error in a change of 13% (15% among films), against a bar of 10% and 69% for predicting no change", "least_change_taken_as_resolved": "17%"}}, "failed": {"Tauc gap, between like materials": "an error in a change of 29%, against a bar of 9% and 24% for predicting no change"}}, "atoms_in_the_cell": {"As": 38, "Ge": 29, "Se": 33}, "density_g_per_cm3": 4.768, "youngs_modulus_gpa": 30.307, "mean_coordination": 2.98, "mean_bond_length_angstrom": 2.452, "formation_energy_ev_per_atom": -0.034, "bulk_modulus_gpa": 21.975, "shear_modulus_gpa": 11.931, "failures": [], "structure_from_the_learned_potential": {"cubic_cell_side_angstrom": 13.737, "positions_angstrom": {"As": [[3.01, 10.538, 3.986], [5.132, 7.452, 10.531], [0.577, 10.101, 13.164], [12.233, 1.621, 11.307], [0.989, 7.373, 2.869], [9.957, 1.328, 5.482], [6.307, 5.831, 9.08], [12.63, 6.195, 3.525], [13.221, 10.281, 3.83], [3.892, 7.356, 1.211], [11.031, 3.259, 4.365], [1.955, 0.605, 1.967], [5.707, 13.187, 1.95], [0.248, 4.837, 7.167], [3.523, 12.948, 0.697], [10.069, 7.22, 10.081], [11.985, 12.901, 11.544], [7.908, 11.824, 4.77], [0.715, 1.99, 7.906], [7.554, 9.268, 7.594], [2.264, 13.17, 10.854], [4.958, 9.088, 3.726], [7.563, 3.028, 7.969], [9.912, 4.093, 8.092], [8.374, 7.021, 8.181], [1.656, 1.756, 11.436], [10.387, 9.562, 10.898], [1.298, 8.941, 4.784], [3.588, 2.45, 12.78], [10.232, 5.057, 5.897], [10.212, 8.781, 13.293], [8.932, 13.322, 3.163], [7.676, 2.259, 5.641], [11.025, 1.924, 7.684], [13.681, 13.423, 0.917], [10.533, 7.248, 2.728], [6.694, 7.938, 12.403], [5.555, 6.078, 13.506]], "Ge": [[9.037, 1.269, 8.951], [6.54, 0.059, 5.516], [5.629, 9.361, 9.138], [0.787, 13.362, 8.791], [7.388, 4.655, 0.784], [6.322, 12.914, 9.474], [2.198, 5.345, 3.7], [9.103, 11.745, 1.296], [5.089, 2.033, 8.704], [9.5, 5.079, 3.459], [12.76, 9.035, 11.538], [6.292, 11.036, 3.068], [8.472, 6.383, 11.743], [5.593, 8.714, 6.09], [0.478, 5.839, 10.944], [8.886, 1.301, 13.342], [3.632, 4.903, 12.185], [12.633, 1.736, 0.016], [1.925, 13.569, 4.469], [0.509, 12.428, 12.436], [3.475, 5.484, 5.78], [13.113, 12.053, 5.547], [2.424, 10.808, 1.513], [2.619, 2.543, 9.352], [1.987, 2.018, 5.737], [11.434, 9.528, 5.383], [2.492, 8.936, 11.824], [2.151, 2.84, 0.943], [12.366, 6.251, 5.953]], "Se": [[11.203, 10.643, 0.763], [5.934, 1.002, 10.852], [13.171, 0.434, 4.576], [8.326, 12.797, 12.971], [5.68, 6.311, 5.937], [2.803, 4.969, 9.851], [12.753, 4.952, 9.236], [1.305, 11.831, 7.011], [7.601, 9.926, 1.438], [1.925, 6.619, 7.188], [3.886, 9.562, 7.524], [0.003, 3.797, 0.551], [4.082, 3.221, 6.157], [4.26, 9.583, 0.386], [5.524, 11.105, 10.723], [2.152, 6.649, 13.254], [12.122, 8.218, 7.23], [12.38, 12.378, 9.282], [0.668, 8.147, 9.983], [9.474, 8.696, 4.365], [3.644, 4.271, 2.128], [0.715, 3.564, 4.304], [4.946, 13.421, 7.485], [10.939, 11.611, 6.387], [6.886, 2.351, 0.369], [4.897, 0.647, 3.849], [10.538, 1.852, 1.199], [9.795, 2.213, 11.201], [12.128, 7.258, 13.07], [7.162, 5.13, 3.101], [8.586, 12.686, 8.822], [7.266, 4.525, 10.851], [9.493, 5.293, 13.635]]}}, "structure_relaxed_by_dft": {"cubic_cell_side_angstrom": 13.808, "positions_angstrom": {"As": [[3.037, 10.586, 3.967], [5.121, 7.486, 10.603], [0.47, 10.066, 13.353], [12.751, 1.725, 11.473], [1.027, 7.369, 2.818], [9.993, 1.358, 5.571], [6.275, 5.845, 9.143], [12.754, 6.196, 3.502], [13.259, 10.353, 3.764], [3.925, 7.376, 1.188], [11.148, 3.269, 4.449], [2.064, 0.55, 1.97], [5.758, 13.284, 1.988], [0.384, 4.947, 7.21], [3.616, 12.936, 0.716], [10.048, 7.218, 10.149], [12.157, 13.137, 11.636], [7.998, 11.902, 4.811], [0.681, 1.846, 7.832], [7.64, 9.296, 7.658], [2.266, 13.094, 10.918], [5.037, 9.164, 3.743], [7.547, 3.112, 7.901], [9.884, 4.106, 8.133], [8.356, 7.027, 8.253], [1.614, 1.598, 11.448], [10.381, 9.586, 10.866], [1.283, 8.972, 4.72], [3.454, 2.596, 12.73], [10.354, 5.12, 5.96], [10.182, 8.948, 13.291], [9.184, 13.312, 3.236], [7.703, 2.233, 5.646], [10.997, 1.911, 7.777], [0.017, 13.44, 0.995], [10.618, 7.233, 2.709], [6.669, 7.891, 12.514], [5.592, 6.024, 13.684]], "Ge": [[8.965, 1.369, 9.073], [6.539, 0.023, 5.602], [5.721, 9.421, 9.225], [0.795, 13.312, 8.793], [7.457, 4.749, 0.927], [6.264, 13.039, 9.623], [2.274, 5.348, 3.733], [9.108, 11.903, 1.239], [5.014, 2.107, 8.896], [9.623, 5.061, 3.563], [12.802, 9.115, 11.544], [6.385, 11.133, 3.104], [8.462, 6.354, 11.823], [5.662, 8.818, 6.117], [0.224, 5.684, 10.97], [8.919, 1.402, 13.301], [3.797, 5.027, 11.837], [12.793, 1.725, 0.117], [2.074, 13.629, 4.483], [0.529, 12.377, 12.56], [3.5, 5.599, 5.844], [13.198, 12.08, 5.542], [2.475, 10.791, 1.474], [2.472, 2.495, 9.348], [2.064, 2.035, 5.733], [11.529, 9.563, 5.344], [2.398, 8.949, 11.915], [2.218, 2.85, 0.965], [12.532, 6.275, 5.962]], "Se": [[11.2, 10.84, 0.643], [5.786, 0.985, 11.061], [13.337, 0.398, 4.602], [8.295, 12.968, 12.995], [5.715, 6.404, 5.98], [2.34, 4.881, 9.73], [12.622, 5.193, 9.003], [1.243, 11.707, 7.046], [7.646, 10.042, 1.405], [1.964, 6.874, 7.138], [3.992, 9.678, 7.587], [0.023, 3.768, 0.794], [4.068, 3.311, 6.295], [4.337, 9.552, 0.322], [5.611, 11.144, 10.846], [2.235, 6.639, 13.195], [12.241, 8.28, 7.197], [12.409, 12.506, 9.374], [0.658, 8.05, 10.109], [9.57, 8.654, 4.358], [3.743, 4.216, 2.192], [0.758, 3.59, 4.344], [4.873, 13.581, 7.671], [11.013, 11.628, 6.403], [6.979, 2.438, 0.491], [4.969, 0.723, 3.852], [10.621, 1.777, 1.14], [9.83, 2.284, 11.236], [12.051, 7.398, 13.134], [7.303, 5.13, 3.283], [8.513, 12.851, 8.878], [7.298, 4.524, 10.833], [9.53, 5.332, 13.74]]}}, "run_times": ["melt and quench on a learned NEP in LAMMPS, and an anneal on PET-MAD-S 1.6, 6 runs (100 atoms): 1,548 to 1,583 s each on 4 vCPUs (AMD EPYC).", "r²SCAN+rVV10 relaxation in VASP, 6 runs (100 atoms): 282 to 764 s each on 16 vCPUs (AMD EPYC, Intel Xeon).", "r²SCAN response to a field in VASP, 3 runs (100 atoms): 1,704 to 2,268 s each on 16 vCPUs (AMD EPYC).", "r²SCAN+rVV10 force constants in VASP, 3 runs (100 atoms): 320 to 693 s each on 16 vCPUs (AMD EPYC, Intel Xeon).", "r²SCAN+rVV10 elastic constants in VASP, 6 runs (100 atoms): 573 to 959 s each on 16 vCPUs (AMD EPYC, Intel Xeon).", "HSE06 levels in VASP, 4 runs (100 atoms): 119 to 212 s each on 16 vCPUs (AMD EPYC, Intel Xeon).", "r²SCAN optical spectrum in VASP, 4 runs (100 atoms): 332 to 698 s each on 16 vCPUs (AMD EPYC, Intel Xeon).", "r²SCAN response to a field in VASP, with no result: 80 s on 16 vCPUs (AMD EPYC)."]}